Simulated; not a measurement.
{"series": "interstitial O in a stack of SiO₂ on the polar faces of 4H-SiC, by its depth at interface 1, the Si face, (0001), of 4H-SiC under SiO₂", "what_changes": "its depth, and with it the local bonds and strain, and the potential of any built-in field, which in a glass is an accident of this small cell", "about": "These values are gathered from the members' own records, and the series may have further members that aren't given here. A pair of members is compared in the methods that have both. The methods disagree on it if two put it in opposite orders, each by more than any stated margin, and it's otherwise too close to tell if one is within that margin. Signs are counted likewise. A percentage is null where the mean size is within the margin. Agreement between methods doesn't show that they're right.", "quantities": [{"quantity": "the formation energy of charge +1, in eV, with atoms exchanged with their elements and the Fermi level at the valence edge of 4H-SiC", "methods_and_checks": ["Plane-wave PAW DFT, with waves that fade out about a cutoff of 510 eV and end at 561, the one k-point (¼, ¼, ¼) and 0.01 eV of Gaussian smearing. The meta-GGA r²SCAN and the screened hybrid HSE06 each relaxed all the atoms, at a fixed lattice. Each cell is a periodic stack of 200 to 350 atoms or so, and a charge's images are corrected for in a model of layered dielectrics. Each charge has the lowest form that a search found near that site with the charge kept at the defect. Where a level lies outside the stack's gap, one of its charges is only metastable, and may lie several eV over a form that gives its carrier to the bands. A layer's band edges are calculated apart, in the same functional on a k-mesh, and lined up by the potential at its inner atoms. They are the bulk material's, and lack a thin layer's confinement, though a monolayer's are those of the lone sheet. A crystal's have r²SCAN's shift from spin–orbit coupling, which nothing else has, and a glass's lie in the tails of its bands. Against 10 measured levels of dangling bonds at Si and SiC under SiO₂, HSE06 was 0.58 eV off on average (28% of the gap). That failed our check, as it did no better between like cases than predicting no change. On Si its +1/0 levels were on average 0.31 eV too low (28%), and its 0/−1 levels 0.13 eV too high (12%). On SiC those of a C adatom over a second-layer C, which may not be the measured centre, were 2.01 eV too high (62%). On the hollow site, which was tried afterwards, its +1/0 level was 0.43 eV too low (13%), and its 0/−1 level 0.92 eV too high (28%). Against 46 measured levels of main-group defects in bulk crystals, placed in the middle of such stacks' channels, HSE06 gave a value for 43, and was 0.13 eV off on average (7% of the gap). That missed our marks, but beat predicting no change between like cases. Against 24 measured levels of transition metals placed likewise, HSE06 was 0.18 eV off on average (13% of the gap). That passed our check. Against 9 measured levels in insulators, which are less surely assigned, HSE06 gave a value for 7, and was 0.54 eV off on average (8% of the insulator's calculated gap), mostly too low. That missed our marks, but beat predicting no change between like cases. Against 36 measured valence offsets at insulators, HSE06 was 0.73 eV off on average (36% of their size), mostly too low. That missed our marks, but beat predicting no change between like cases. HSE06's isotropic hyperfine couplings were a median of 22% from 9 measured ones. That missed our marks, but beat predicting no change between like cases."], "members": [{"member": "6.2 Å into the 4H-SiC from interface 2, the C face, (000-1), of 4H-SiC under SiO₂ (started beside C102)", "HSE06": 0.79, "HISS": 0.26, "r²SCAN": 1.03}, {"member": "0.8 Å into the amorphous SiO₂ from interface 1, the Si face, (0001), of 4H-SiC under SiO₂ (started beside O278)", "HISS": -4.57, "r²SCAN": -3.73}]}, {"quantity": "the level +1/0, in eV over the valence edge of 4H-SiC", "methods_and_checks": ["Plane-wave PAW DFT, with waves that fade out about a cutoff of 510 eV and end at 561, the one k-point (¼, ¼, ¼) and 0.01 eV of Gaussian smearing. The meta-GGA r²SCAN and the screened hybrid HSE06 each relaxed all the atoms, at a fixed lattice. Each cell is a periodic stack of 200 to 350 atoms or so, and a charge's images are corrected for in a model of layered dielectrics. Each charge has the lowest form that a search found near that site with the charge kept at the defect. Where a level lies outside the stack's gap, one of its charges is only metastable, and may lie several eV over a form that gives its carrier to the bands. A layer's band edges are calculated apart, in the same functional on a k-mesh, and lined up by the potential at its inner atoms. They are the bulk material's, and lack a thin layer's confinement, though a monolayer's are those of the lone sheet. A crystal's have r²SCAN's shift from spin–orbit coupling, which nothing else has, and a glass's lie in the tails of its bands. Against 10 measured levels of dangling bonds at Si and SiC under SiO₂, HSE06 was 0.58 eV off on average (28% of the gap). That failed our check, as it did no better between like cases than predicting no change. On Si its +1/0 levels were on average 0.31 eV too low (28%), and its 0/−1 levels 0.13 eV too high (12%). On SiC those of a C adatom over a second-layer C, which may not be the measured centre, were 2.01 eV too high (62%). On the hollow site, which was tried afterwards, its +1/0 level was 0.43 eV too low (13%), and its 0/−1 level 0.92 eV too high (28%). Against 46 measured levels of main-group defects in bulk crystals, placed in the middle of such stacks' channels, HSE06 gave a value for 43, and was 0.13 eV off on average (7% of the gap). That missed our marks, but beat predicting no change between like cases. Against 24 measured levels of transition metals placed likewise, HSE06 was 0.18 eV off on average (13% of the gap). That passed our check. Against 9 measured levels in insulators, which are less surely assigned, HSE06 gave a value for 7, and was 0.54 eV off on average (8% of the insulator's calculated gap), mostly too low. That missed our marks, but beat predicting no change between like cases. Against 36 measured valence offsets at insulators, HSE06 was 0.73 eV off on average (36% of their size), mostly too low. That missed our marks, but beat predicting no change between like cases. HSE06's isotropic hyperfine couplings were a median of 22% from 9 measured ones. That missed our marks, but beat predicting no change between like cases."], "members": [{"member": "in charge +1, 6.2 Å into the 4H-SiC from interface 2, the C face, (000-1), of 4H-SiC under SiO₂; in charge 0, 7.2 Å into the 4H-SiC from interface 1, the Si face, (0001), of 4H-SiC under SiO₂ (started beside C102)", "HSE06": 0.26, "HISS": 0.68, "TASK": -0.15, "r²SCAN": -0.07}, {"member": "in charge +1, 0.8 Å into the amorphous SiO₂ from interface 1, the Si face, (0001), of 4H-SiC under SiO₂; in charge 0, 0.7 Å into the amorphous SiO₂ from interface 1, the Si face, (0001), of 4H-SiC under SiO₂ (started beside O278)", "note": "In HSE06 these two charges are never the lowest together.", "HSE06": 0.45, "HISS": 0.83, "TASK": 0.12, "r²SCAN": 0.15}], "agreement": {"margin": 0.05, "HISS against HSE06": {"on_each_member's_sign": {"agree": 2, "disagree": 0}, "on_each_pair's_order": {"agree": 1, "disagree": 0}, "mean_difference": 0.4, "mean_absolute_difference_as_percent_of_the_mean_size": 112.7, "mean_absolute_difference_in_changes_between_members_as_percent_of_their_mean_size": 21.1}, "TASK against HSE06": {"on_each_member's_sign": {"agree": 1, "disagree": 1}, "on_each_pair's_order": {"agree": 1, "disagree": 0}, "mean_difference": -0.37, "mean_absolute_difference_as_percent_of_the_mean_size": 104.2, "mean_absolute_difference_in_changes_between_members_as_percent_of_their_mean_size": 42.1}, "r²SCAN against HSE06": {"on_each_member's_sign": {"agree": 1, "disagree": 1}, "on_each_pair's_order": {"agree": 1, "disagree": 0}, "mean_difference": -0.315, "mean_absolute_difference_as_percent_of_the_mean_size": 88.7, "mean_absolute_difference_in_changes_between_members_as_percent_of_their_mean_size": 15.8}}}, {"quantity": "the level +2/+1, in eV over the valence edge of 4H-SiC", "methods_and_checks": ["Plane-wave PAW DFT, with waves that fade out about a cutoff of 510 eV and end at 561, the one k-point (¼, ¼, ¼) and 0.01 eV of Gaussian smearing. The meta-GGA r²SCAN and the screened hybrid HSE06 each relaxed all the atoms, at a fixed lattice. Each cell is a periodic stack of 200 to 350 atoms or so, and a charge's images are corrected for in a model of layered dielectrics. Each charge has the lowest form that a search found near that site with the charge kept at the defect. Where a level lies outside the stack's gap, one of its charges is only metastable, and may lie several eV over a form that gives its carrier to the bands. A layer's band edges are calculated apart, in the same functional on a k-mesh, and lined up by the potential at its inner atoms. They are the bulk material's, and lack a thin layer's confinement, though a monolayer's are those of the lone sheet. A crystal's have r²SCAN's shift from spin–orbit coupling, which nothing else has, and a glass's lie in the tails of its bands. Against 10 measured levels of dangling bonds at Si and SiC under SiO₂, HSE06 was 0.58 eV off on average (28% of the gap). That failed our check, as it did no better between like cases than predicting no change. On Si its +1/0 levels were on average 0.31 eV too low (28%), and its 0/−1 levels 0.13 eV too high (12%). On SiC those of a C adatom over a second-layer C, which may not be the measured centre, were 2.01 eV too high (62%). On the hollow site, which was tried afterwards, its +1/0 level was 0.43 eV too low (13%), and its 0/−1 level 0.92 eV too high (28%). Against 46 measured levels of main-group defects in bulk crystals, placed in the middle of such stacks' channels, HSE06 gave a value for 43, and was 0.13 eV off on average (7% of the gap). That missed our marks, but beat predicting no change between like cases. Against 24 measured levels of transition metals placed likewise, HSE06 was 0.18 eV off on average (13% of the gap). That passed our check. Against 9 measured levels in insulators, which are less surely assigned, HSE06 gave a value for 7, and was 0.54 eV off on average (8% of the insulator's calculated gap), mostly too low. That missed our marks, but beat predicting no change between like cases. Against 36 measured valence offsets at insulators, HSE06 was 0.73 eV off on average (36% of their size), mostly too low. That missed our marks, but beat predicting no change between like cases. HSE06's isotropic hyperfine couplings were a median of 22% from 9 measured ones. That missed our marks, but beat predicting no change between like cases."], "members": [{"member": "in charge +2, 6.9 Å into the 4H-SiC from interface 1, the Si face, (0001), of 4H-SiC under SiO₂; in charge +1, 6.2 Å into the 4H-SiC from interface 2, the C face, (000-1), of 4H-SiC under SiO₂ (started beside C102)", "HSE06": -0.18, "HISS": -0.13, "TASK": -0.4, "r²SCAN": -0.51}, {"member": "in charge +2, 0.8 Å into the amorphous SiO₂ from interface 1, the Si face, (0001), of 4H-SiC under SiO₂; in charge +1, 0.8 Å into the amorphous SiO₂ from interface 1, the Si face, (0001), of 4H-SiC under SiO₂ (started beside O278)", "note": "In HSE06 these two charges are never the lowest together.", "HSE06": 0.66, "HISS": 0.88, "TASK": 0.23, "r²SCAN": 0.18}], "agreement": {"margin": 0.05, "HISS against HSE06": {"on_each_member's_sign": {"agree": 2, "disagree": 0}, "on_each_pair's_order": {"agree": 1, "disagree": 0}, "mean_difference": 0.135, "mean_absolute_difference_as_percent_of_the_mean_size": 32.1, "mean_absolute_difference_in_changes_between_members_as_percent_of_their_mean_size": 20.2}, "TASK against HSE06": {"on_each_member's_sign": {"agree": 2, "disagree": 0}, "on_each_pair's_order": {"agree": 1, "disagree": 0}, "mean_difference": -0.325, "mean_absolute_difference_as_percent_of_the_mean_size": 77.4, "mean_absolute_difference_in_changes_between_members_as_percent_of_their_mean_size": 25.0}, "r²SCAN against HSE06": {"on_each_member's_sign": {"agree": 2, "disagree": 0}, "on_each_pair's_order": {"agree": 1, "disagree": 0}, "mean_difference": -0.405, "mean_absolute_difference_as_percent_of_the_mean_size": 96.4, "mean_absolute_difference_in_changes_between_members_as_percent_of_their_mean_size": 17.9}}}, {"quantity": "the formation energy of charge −2, in eV, with atoms exchanged with their elements and the Fermi level at the valence edge of 4H-SiC", "methods_and_checks": ["Plane-wave PAW DFT, with waves that fade out about a cutoff of 510 eV and end at 561, the one k-point (¼, ¼, ¼) and 0.01 eV of Gaussian smearing. The meta-GGA r²SCAN and the screened hybrid HSE06 each relaxed all the atoms, at a fixed lattice. Each cell is a periodic stack of 200 to 350 atoms or so, and a charge's images are corrected for in a model of layered dielectrics. Each charge has the lowest form that a search found near that site with the charge kept at the defect. Where a level lies outside the stack's gap, one of its charges is only metastable, and may lie several eV over a form that gives its carrier to the bands. A layer's band edges are calculated apart, in the same functional on a k-mesh, and lined up by the potential at its inner atoms. They are the bulk material's, and lack a thin layer's confinement, though a monolayer's are those of the lone sheet. A crystal's have r²SCAN's shift from spin–orbit coupling, which nothing else has, and a glass's lie in the tails of its bands. Against 10 measured levels of dangling bonds at Si and SiC under SiO₂, HSE06 was 0.58 eV off on average (28% of the gap). That failed our check, as it did no better between like cases than predicting no change. On Si its +1/0 levels were on average 0.31 eV too low (28%), and its 0/−1 levels 0.13 eV too high (12%). On SiC those of a C adatom over a second-layer C, which may not be the measured centre, were 2.01 eV too high (62%). On the hollow site, which was tried afterwards, its +1/0 level was 0.43 eV too low (13%), and its 0/−1 level 0.92 eV too high (28%). Against 46 measured levels of main-group defects in bulk crystals, placed in the middle of such stacks' channels, HSE06 gave a value for 43, and was 0.13 eV off on average (7% of the gap). That missed our marks, but beat predicting no change between like cases. Against 24 measured levels of transition metals placed likewise, HSE06 was 0.18 eV off on average (13% of the gap). That passed our check. Against 9 measured levels in insulators, which are less surely assigned, HSE06 gave a value for 7, and was 0.54 eV off on average (8% of the insulator's calculated gap), mostly too low. That missed our marks, but beat predicting no change between like cases. Against 36 measured valence offsets at insulators, HSE06 was 0.73 eV off on average (36% of their size), mostly too low. That missed our marks, but beat predicting no change between like cases. HSE06's isotropic hyperfine couplings were a median of 22% from 9 measured ones. That missed our marks, but beat predicting no change between like cases."], "members": [{"member": "7.1 Å into the 4H-SiC from interface 2, the C face, (000-1), of 4H-SiC under SiO₂ (started beside C102)", "HISS": 6.73, "r²SCAN": 5.09}, {"member": "5.2 Å into the 4H-SiC from interface 1, the Si face, (0001), of 4H-SiC under SiO₂ (started beside C125)", "note": "In a cell of twice the area, charge −1 didn't stay at the defect or gave no result, so it may be bound only by the small cell.", "HSE06": 6.27, "HISS": 6.94, "r²SCAN": 5.26}, {"member": "2.6 Å into the 4H-SiC from interface 1, the Si face, (0001), of 4H-SiC under SiO₂ (started beside C162)"}, {"member": "0.3 Å into the amorphous SiO₂ from interface 1, the Si face, (0001), of 4H-SiC under SiO₂ (started beside O253)", "note": "In charge −2 the atoms ended in different forms in HSE06 and r²SCAN, so part of their difference is one of structure. In HSE06's charge −1 the defect's rebonding has left C160 short of a bond, about 4 Å away and 1.9 Å into the 4H-SiC from interface 1, the Si face, (0001), of 4H-SiC under SiO₂. In charge −1 an unpaired electron is centred there. A carrier on such an atom counts as staying at the defect, but the place given and the model of the images don't follow it there. ", "HSE06": 4.07, "HISS": 4.71}, {"member": "0.8 Å into the amorphous SiO₂ from interface 1, the Si face, (0001), of 4H-SiC under SiO₂ (started beside O278)", "HSE06": 3.74, "HISS": 4.34, "r²SCAN": 2.48}, {"member": "2.2 Å into the amorphous SiO₂ from interface 1, the Si face, (0001), of 4H-SiC under SiO₂ (started beside O232)", "HSE06": 4.72, "HISS": 5.43, "r²SCAN": 3.55}, {"member": "2.7 Å into the amorphous SiO₂ from interface 1, the Si face, (0001), of 4H-SiC under SiO₂ (started beside O221)", "note": "Its own record counts from the other face of 4H-SiC, whose edge differs by -0.25 eV in HSE06. In HSE06 these atoms have left their sites in the clean stack, by up to 1.6 Å: in charge −2, O239. The energies and levels of such a charge include that rearrangement. In HSE06's charge −2 the added atom has displaced one of the stack's own, which leaves O221 as the interstitial. The place given is that one's, but the near atoms are centred on the added atom."}]}, {"quantity": "the level −1/−2, in eV over the valence edge of 4H-SiC", "methods_and_checks": ["Plane-wave PAW DFT, with waves that fade out about a cutoff of 510 eV and end at 561, the one k-point (¼, ¼, ¼) and 0.01 eV of Gaussian smearing. The meta-GGA r²SCAN and the screened hybrid HSE06 each relaxed all the atoms, at a fixed lattice. Each cell is a periodic stack of 200 to 350 atoms or so, and a charge's images are corrected for in a model of layered dielectrics. Each charge has the lowest form that a search found near that site with the charge kept at the defect. Where a level lies outside the stack's gap, one of its charges is only metastable, and may lie several eV over a form that gives its carrier to the bands. A layer's band edges are calculated apart, in the same functional on a k-mesh, and lined up by the potential at its inner atoms. They are the bulk material's, and lack a thin layer's confinement, though a monolayer's are those of the lone sheet. A crystal's have r²SCAN's shift from spin–orbit coupling, which nothing else has, and a glass's lie in the tails of its bands. Against 10 measured levels of dangling bonds at Si and SiC under SiO₂, HSE06 was 0.58 eV off on average (28% of the gap). That failed our check, as it did no better between like cases than predicting no change. On Si its +1/0 levels were on average 0.31 eV too low (28%), and its 0/−1 levels 0.13 eV too high (12%). On SiC those of a C adatom over a second-layer C, which may not be the measured centre, were 2.01 eV too high (62%). On the hollow site, which was tried afterwards, its +1/0 level was 0.43 eV too low (13%), and its 0/−1 level 0.92 eV too high (28%). Against 46 measured levels of main-group defects in bulk crystals, placed in the middle of such stacks' channels, HSE06 gave a value for 43, and was 0.13 eV off on average (7% of the gap). That missed our marks, but beat predicting no change between like cases. Against 24 measured levels of transition metals placed likewise, HSE06 was 0.18 eV off on average (13% of the gap). That passed our check. Against 9 measured levels in insulators, which are less surely assigned, HSE06 gave a value for 7, and was 0.54 eV off on average (8% of the insulator's calculated gap), mostly too low. That missed our marks, but beat predicting no change between like cases. Against 36 measured valence offsets at insulators, HSE06 was 0.73 eV off on average (36% of their size), mostly too low. That missed our marks, but beat predicting no change between like cases. HSE06's isotropic hyperfine couplings were a median of 22% from 9 measured ones. That missed our marks, but beat predicting no change between like cases."], "members": [{"member": "in charge −1, 7.2 Å into the 4H-SiC from interface 2, the C face, (000-1), of 4H-SiC under SiO₂; in charge −2, 7.1 Å into the 4H-SiC from interface 2, the C face, (000-1), of 4H-SiC under SiO₂ (started beside C102)", "note": "In HSE06 these two charges are never the lowest together.", "HSE06": 0.91, "HISS": 1.14, "r²SCAN": 0.62}, {"member": "in charge −1, 4.7 Å into the 4H-SiC from interface 1, the Si face, (0001), of 4H-SiC under SiO₂; in charge −2, 5.2 Å into the 4H-SiC from interface 1, the Si face, (0001), of 4H-SiC under SiO₂ (started beside C125)", "note": "In HSE06 these two charges are never the lowest together. In a cell of twice the area, charge −1 didn't stay at the defect or gave no result, so it may be bound only by the small cell.", "HSE06": 2.36, "HISS": 2.66, "TASK": 1.94, "r²SCAN": 1.93}, {"member": "in charge −1, 2.5 Å into the 4H-SiC from interface 1, the Si face, (0001), of 4H-SiC under SiO₂; in charge −2, 2.6 Å into the 4H-SiC from interface 1, the Si face, (0001), of 4H-SiC under SiO₂ (started beside C162)", "note": "In HSE06 these two charges are never the lowest together."}, {"member": "in charge −1, 0.6 Å into the amorphous SiO₂ from interface 1, the Si face, (0001), of 4H-SiC under SiO₂; in charge −2, 0.3 Å into the amorphous SiO₂ from interface 1, the Si face, (0001), of 4H-SiC under SiO₂ (started beside O253)", "note": "In HSE06 these two charges are never the lowest together. In charge −2 the atoms ended in different forms in HSE06 and r²SCAN, so part of their difference is one of structure. In HSE06's charge −1 the defect's rebonding has left C160 short of a bond, about 4 Å away and 1.9 Å into the 4H-SiC from interface 1, the Si face, (0001), of 4H-SiC under SiO₂. In charge −1 an unpaired electron is centred there. A carrier on such an atom counts as staying at the defect, but the place given and the model of the images don't follow it there. "}, {"member": "in charge −1, 0.8 Å into the amorphous SiO₂ from interface 1, the Si face, (0001), of 4H-SiC under SiO₂; in charge −2, 0.8 Å into the amorphous SiO₂ from interface 1, the Si face, (0001), of 4H-SiC under SiO₂ (started beside O278)", "note": "In HSE06 these two charges are never the lowest together.", "HSE06": 3.28, "HISS": 3.83, "TASK": 3.01, "r²SCAN": 2.88}, {"member": "in charge −1, 3.1 Å into the amorphous SiO₂ from interface 1, the Si face, (0001), of 4H-SiC under SiO₂; in charge −2, 2.2 Å into the amorphous SiO₂ from interface 1, the Si face, (0001), of 4H-SiC under SiO₂ (started beside O232)", "note": "In HSE06 these two charges are never the lowest together.", "HSE06": 1.16, "HISS": 1.38, "TASK": 0.72}, {"member": "in charge −1, 5.3 Å into the amorphous SiO₂ from interface 1, the Si face, (0001), of 4H-SiC under SiO₂; in charge −2, 2.7 Å into the amorphous SiO₂ from interface 1, the Si face, (0001), of 4H-SiC under SiO₂ (started beside O221)", "note": "Its own record counts from the other face of 4H-SiC, whose edge differs by -0.25 eV in HSE06. In HSE06 these atoms have left their sites in the clean stack, by up to 1.6 Å: in charge −2, O239. The energies and levels of such a charge include that rearrangement. In HSE06's charge −2 the added atom has displaced one of the stack's own, which leaves O221 as the interstitial. The place given is that one's, but the near atoms are centred on the added atom.", "HISS": 2.58, "TASK": 1.69, "r²SCAN": 1.86}]}, {"quantity": "the formation energy of charge −1, in eV, with atoms exchanged with their elements and the Fermi level at the valence edge of 4H-SiC", "methods_and_checks": ["Plane-wave PAW DFT, with waves that fade out about a cutoff of 510 eV and end at 561, the one k-point (¼, ¼, ¼) and 0.01 eV of Gaussian smearing. The meta-GGA r²SCAN and the screened hybrid HSE06 each relaxed all the atoms, at a fixed lattice. Each cell is a periodic stack of 200 to 350 atoms or so, and a charge's images are corrected for in a model of layered dielectrics. Each charge has the lowest form that a search found near that site with the charge kept at the defect. Where a level lies outside the stack's gap, one of its charges is only metastable, and may lie several eV over a form that gives its carrier to the bands. A layer's band edges are calculated apart, in the same functional on a k-mesh, and lined up by the potential at its inner atoms. They are the bulk material's, and lack a thin layer's confinement, though a monolayer's are those of the lone sheet. A crystal's have r²SCAN's shift from spin–orbit coupling, which nothing else has, and a glass's lie in the tails of its bands. Against 10 measured levels of dangling bonds at Si and SiC under SiO₂, HSE06 was 0.58 eV off on average (28% of the gap). That failed our check, as it did no better between like cases than predicting no change. On Si its +1/0 levels were on average 0.31 eV too low (28%), and its 0/−1 levels 0.13 eV too high (12%). On SiC those of a C adatom over a second-layer C, which may not be the measured centre, were 2.01 eV too high (62%). On the hollow site, which was tried afterwards, its +1/0 level was 0.43 eV too low (13%), and its 0/−1 level 0.92 eV too high (28%). Against 46 measured levels of main-group defects in bulk crystals, placed in the middle of such stacks' channels, HSE06 gave a value for 43, and was 0.13 eV off on average (7% of the gap). That missed our marks, but beat predicting no change between like cases. Against 24 measured levels of transition metals placed likewise, HSE06 was 0.18 eV off on average (13% of the gap). That passed our check. Against 9 measured levels in insulators, which are less surely assigned, HSE06 gave a value for 7, and was 0.54 eV off on average (8% of the insulator's calculated gap), mostly too low. That missed our marks, but beat predicting no change between like cases. Against 36 measured valence offsets at insulators, HSE06 was 0.73 eV off on average (36% of their size), mostly too low. That missed our marks, but beat predicting no change between like cases. HSE06's isotropic hyperfine couplings were a median of 22% from 9 measured ones. That missed our marks, but beat predicting no change between like cases."], "members": [{"member": "7.2 Å into the 4H-SiC from interface 2, the C face, (000-1), of 4H-SiC under SiO₂ (started beside C102)", "HSE06": 5.18, "HISS": 5.6, "r²SCAN": 4.47}, {"member": "4.7 Å into the 4H-SiC from interface 1, the Si face, (0001), of 4H-SiC under SiO₂ (started beside C125)", "note": "In a cell of twice the area, charge −1 didn't stay at the defect or gave no result, so it may be bound only by the small cell.", "HSE06": 3.91, "HISS": 4.27, "r²SCAN": 3.33}, {"member": "2.5 Å into the 4H-SiC from interface 1, the Si face, (0001), of 4H-SiC under SiO₂ (started beside C162)", "r²SCAN": 4.68}, {"member": "0.6 Å into the amorphous SiO₂ from interface 1, the Si face, (0001), of 4H-SiC under SiO₂ (started beside O253)", "note": "In charge −2 the atoms ended in different forms in HSE06 and r²SCAN, so part of their difference is one of structure. In HSE06's charge −1 the defect's rebonding has left C160 short of a bond, about 4 Å away and 1.9 Å into the 4H-SiC from interface 1, the Si face, (0001), of 4H-SiC under SiO₂. In charge −1 an unpaired electron is centred there. A carrier on such an atom counts as staying at the defect, but the place given and the model of the images don't follow it there. "}, {"member": "0.8 Å into the amorphous SiO₂ from interface 1, the Si face, (0001), of 4H-SiC under SiO₂ (started beside O278)", "HSE06": 0.46, "HISS": 0.51, "r²SCAN": -0.4}, {"member": "3.1 Å into the amorphous SiO₂ from interface 1, the Si face, (0001), of 4H-SiC under SiO₂ (started beside O232)", "HISS": 4.05}, {"member": "5.3 Å into the amorphous SiO₂ from interface 1, the Si face, (0001), of 4H-SiC under SiO₂ (started beside O221)", "note": "Its own record counts from the other face of 4H-SiC, whose edge differs by -0.25 eV in HSE06. In HSE06 these atoms have left their sites in the clean stack, by up to 1.6 Å: in charge −2, O239. The energies and levels of such a charge include that rearrangement. In HSE06's charge −2 the added atom has displaced one of the stack's own, which leaves O221 as the interstitial. The place given is that one's, but the near atoms are centred on the added atom."}]}, {"quantity": "the level 0/−2, in eV over the valence edge of 4H-SiC", "methods_and_checks": ["Plane-wave PAW DFT, with waves that fade out about a cutoff of 510 eV and end at 561, the one k-point (¼, ¼, ¼) and 0.01 eV of Gaussian smearing. The meta-GGA r²SCAN and the screened hybrid HSE06 each relaxed all the atoms, at a fixed lattice. Each cell is a periodic stack of 200 to 350 atoms or so, and a charge's images are corrected for in a model of layered dielectrics. Each charge has the lowest form that a search found near that site with the charge kept at the defect. Where a level lies outside the stack's gap, one of its charges is only metastable, and may lie several eV over a form that gives its carrier to the bands. A layer's band edges are calculated apart, in the same functional on a k-mesh, and lined up by the potential at its inner atoms. They are the bulk material's, and lack a thin layer's confinement, though a monolayer's are those of the lone sheet. A crystal's have r²SCAN's shift from spin–orbit coupling, which nothing else has, and a glass's lie in the tails of its bands. Against 10 measured levels of dangling bonds at Si and SiC under SiO₂, HSE06 was 0.58 eV off on average (28% of the gap). That failed our check, as it did no better between like cases than predicting no change. On Si its +1/0 levels were on average 0.31 eV too low (28%), and its 0/−1 levels 0.13 eV too high (12%). On SiC those of a C adatom over a second-layer C, which may not be the measured centre, were 2.01 eV too high (62%). On the hollow site, which was tried afterwards, its +1/0 level was 0.43 eV too low (13%), and its 0/−1 level 0.92 eV too high (28%). Against 46 measured levels of main-group defects in bulk crystals, placed in the middle of such stacks' channels, HSE06 gave a value for 43, and was 0.13 eV off on average (7% of the gap). That missed our marks, but beat predicting no change between like cases. Against 24 measured levels of transition metals placed likewise, HSE06 was 0.18 eV off on average (13% of the gap). That passed our check. Against 9 measured levels in insulators, which are less surely assigned, HSE06 gave a value for 7, and was 0.54 eV off on average (8% of the insulator's calculated gap), mostly too low. That missed our marks, but beat predicting no change between like cases. Against 36 measured valence offsets at insulators, HSE06 was 0.73 eV off on average (36% of their size), mostly too low. That missed our marks, but beat predicting no change between like cases. HSE06's isotropic hyperfine couplings were a median of 22% from 9 measured ones. That missed our marks, but beat predicting no change between like cases."], "members": [{"member": "in charge 0, 7.2 Å into the 4H-SiC from interface 1, the Si face, (0001), of 4H-SiC under SiO₂; in charge −2, 7.1 Å into the 4H-SiC from interface 2, the C face, (000-1), of 4H-SiC under SiO₂ (started beside C102)", "HISS": 2.9, "TASK": 2.17, "r²SCAN": 2.07}, {"member": "in charge 0, 4.6 Å into the 4H-SiC from interface 1, the Si face, (0001), of 4H-SiC under SiO₂; in charge −2, 5.2 Å into the 4H-SiC from interface 1, the Si face, (0001), of 4H-SiC under SiO₂ (started beside C125)", "note": "In a cell of twice the area, charge −1 didn't stay at the defect or gave no result, so it may be bound only by the small cell.", "TASK": 2.62}, {"member": "in charge 0, 0.3 Å into the 4H-SiC from interface 1, the Si face, (0001), of 4H-SiC under SiO₂; in charge −2, 2.6 Å into the 4H-SiC from interface 1, the Si face, (0001), of 4H-SiC under SiO₂ (started beside C162)"}, {"member": "in charge 0, 0.3 Å into the 4H-SiC from interface 1, the Si face, (0001), of 4H-SiC under SiO₂; in charge −2, 0.3 Å into the amorphous SiO₂ from interface 1, the Si face, (0001), of 4H-SiC under SiO₂ (started beside O253)", "note": "In charge −2 the atoms ended in different forms in HSE06 and r²SCAN, so part of their difference is one of structure. In HSE06's charge −1 the defect's rebonding has left C160 short of a bond, about 4 Å away and 1.9 Å into the 4H-SiC from interface 1, the Si face, (0001), of 4H-SiC under SiO₂. In charge −1 an unpaired electron is centred there. A carrier on such an atom counts as staying at the defect, but the place given and the model of the images don't follow it there. "}, {"member": "in charge 0, 0.7 Å into the amorphous SiO₂ from interface 1, the Si face, (0001), of 4H-SiC under SiO₂; in charge −2, 0.8 Å into the amorphous SiO₂ from interface 1, the Si face, (0001), of 4H-SiC under SiO₂ (started beside O278)", "HSE06": 3.6, "HISS": 4.04, "TASK": 3.12, "r²SCAN": 3.03}, {"member": "in charge 0, 3.1 Å into the amorphous SiO₂ from interface 1, the Si face, (0001), of 4H-SiC under SiO₂; in charge −2, 2.2 Å into the amorphous SiO₂ from interface 1, the Si face, (0001), of 4H-SiC under SiO₂ (started beside O232)", "HSE06": 1.4, "TASK": 0.68, "r²SCAN": 0.86}]}, {"quantity": "the level 0/−1, in eV over the valence edge of 4H-SiC", "methods_and_checks": ["Plane-wave PAW DFT, with waves that fade out about a cutoff of 510 eV and end at 561, the one k-point (¼, ¼, ¼) and 0.01 eV of Gaussian smearing. The meta-GGA r²SCAN and the screened hybrid HSE06 each relaxed all the atoms, at a fixed lattice. Each cell is a periodic stack of 200 to 350 atoms or so, and a charge's images are corrected for in a model of layered dielectrics. Each charge has the lowest form that a search found near that site with the charge kept at the defect. Where a level lies outside the stack's gap, one of its charges is only metastable, and may lie several eV over a form that gives its carrier to the bands. A layer's band edges are calculated apart, in the same functional on a k-mesh, and lined up by the potential at its inner atoms. They are the bulk material's, and lack a thin layer's confinement, though a monolayer's are those of the lone sheet. A crystal's have r²SCAN's shift from spin–orbit coupling, which nothing else has, and a glass's lie in the tails of its bands. Against 10 measured levels of dangling bonds at Si and SiC under SiO₂, HSE06 was 0.58 eV off on average (28% of the gap). That failed our check, as it did no better between like cases than predicting no change. On Si its +1/0 levels were on average 0.31 eV too low (28%), and its 0/−1 levels 0.13 eV too high (12%). On SiC those of a C adatom over a second-layer C, which may not be the measured centre, were 2.01 eV too high (62%). On the hollow site, which was tried afterwards, its +1/0 level was 0.43 eV too low (13%), and its 0/−1 level 0.92 eV too high (28%). Against 46 measured levels of main-group defects in bulk crystals, placed in the middle of such stacks' channels, HSE06 gave a value for 43, and was 0.13 eV off on average (7% of the gap). That missed our marks, but beat predicting no change between like cases. Against 24 measured levels of transition metals placed likewise, HSE06 was 0.18 eV off on average (13% of the gap). That passed our check. Against 9 measured levels in insulators, which are less surely assigned, HSE06 gave a value for 7, and was 0.54 eV off on average (8% of the insulator's calculated gap), mostly too low. That missed our marks, but beat predicting no change between like cases. Against 36 measured valence offsets at insulators, HSE06 was 0.73 eV off on average (36% of their size), mostly too low. That missed our marks, but beat predicting no change between like cases. HSE06's isotropic hyperfine couplings were a median of 22% from 9 measured ones. That missed our marks, but beat predicting no change between like cases."], "members": [{"member": "in charge 0, 7.2 Å into the 4H-SiC from interface 1, the Si face, (0001), of 4H-SiC under SiO₂; in charge −1, 7.2 Å into the 4H-SiC from interface 2, the C face, (000-1), of 4H-SiC under SiO₂ (started beside C102)", "note": "In HSE06 these two charges are never the lowest together.", "HSE06": 4.14, "HISS": 4.65, "TASK": 3.74, "r²SCAN": 3.52}, {"member": "in charge 0, 4.6 Å into the 4H-SiC from interface 1, the Si face, (0001), of 4H-SiC under SiO₂; in charge −1, 4.7 Å into the 4H-SiC from interface 1, the Si face, (0001), of 4H-SiC under SiO₂ (started beside C125)", "note": "In HSE06 these two charges are never the lowest together. In a cell of twice the area, charge −1 didn't stay at the defect or gave no result, so it may be bound only by the small cell.", "HSE06": 3.47, "HISS": 3.97, "TASK": 3.3, "r²SCAN": 2.98}, {"member": "in charge 0, 0.3 Å into the 4H-SiC from interface 1, the Si face, (0001), of 4H-SiC under SiO₂; in charge −1, 2.5 Å into the 4H-SiC from interface 1, the Si face, (0001), of 4H-SiC under SiO₂ (started beside C162)", "note": "In HSE06 these two charges are never the lowest together."}, {"member": "in charge 0, 0.3 Å into the 4H-SiC from interface 1, the Si face, (0001), of 4H-SiC under SiO₂; in charge −1, 0.6 Å into the amorphous SiO₂ from interface 1, the Si face, (0001), of 4H-SiC under SiO₂ (started beside O253)", "note": "In HSE06 these two charges are never the lowest together. In charge −2 the atoms ended in different forms in HSE06 and r²SCAN, so part of their difference is one of structure. In HSE06's charge −1 the defect's rebonding has left C160 short of a bond, about 4 Å away and 1.9 Å into the 4H-SiC from interface 1, the Si face, (0001), of 4H-SiC under SiO₂. In charge −1 an unpaired electron is centred there. A carrier on such an atom counts as staying at the defect, but the place given and the model of the images don't follow it there. "}, {"member": "in charge 0, 0.7 Å into the amorphous SiO₂ from interface 1, the Si face, (0001), of 4H-SiC under SiO₂; in charge −1, 0.8 Å into the amorphous SiO₂ from interface 1, the Si face, (0001), of 4H-SiC under SiO₂ (started beside O278)", "note": "In HSE06 these two charges are never the lowest together.", "HSE06": 3.93, "HISS": 4.26, "TASK": 3.23, "r²SCAN": 3.18}, {"member": "in charge 0, 3.1 Å into the amorphous SiO₂ from interface 1, the Si face, (0001), of 4H-SiC under SiO₂; in charge −1, 3.1 Å into the amorphous SiO₂ from interface 1, the Si face, (0001), of 4H-SiC under SiO₂ (started beside O232)", "note": "In HSE06 these two charges are never the lowest together.", "HSE06": 1.64, "HISS": 2.2, "TASK": 0.64}, {"member": "in charge 0, 5.0 Å into the amorphous SiO₂ from interface 2, the C face, (000-1), of 4H-SiC under SiO₂; in charge −1, 5.3 Å into the amorphous SiO₂ from interface 1, the Si face, (0001), of 4H-SiC under SiO₂ (started beside O221)", "note": "Its own record counts from the other face of 4H-SiC, whose edge differs by -0.25 eV in HSE06. In HSE06 these atoms have left their sites in the clean stack, by up to 1.6 Å: in charge −2, O239. The energies and levels of such a charge include that rearrangement. In HSE06's charge −2 the added atom has displaced one of the stack's own, which leaves O221 as the interstitial. The place given is that one's, but the near atoms are centred on the added atom."}]}, {"quantity": "the formation energy of charge 0, in eV, with atoms exchanged with their elements", "methods_and_checks": ["Plane-wave PAW DFT, with waves that fade out about a cutoff of 510 eV and end at 561, the one k-point (¼, ¼, ¼) and 0.01 eV of Gaussian smearing. The meta-GGA r²SCAN and the screened hybrid HSE06 each relaxed all the atoms, at a fixed lattice. Each cell is a periodic stack of 200 to 350 atoms or so, and a charge's images are corrected for in a model of layered dielectrics. Each charge has the lowest form that a search found near that site with the charge kept at the defect. Where a level lies outside the stack's gap, one of its charges is only metastable, and may lie several eV over a form that gives its carrier to the bands. A layer's band edges are calculated apart, in the same functional on a k-mesh, and lined up by the potential at its inner atoms. They are the bulk material's, and lack a thin layer's confinement, though a monolayer's are those of the lone sheet. A crystal's have r²SCAN's shift from spin–orbit coupling, which nothing else has, and a glass's lie in the tails of its bands. Against 10 measured levels of dangling bonds at Si and SiC under SiO₂, HSE06 was 0.58 eV off on average (28% of the gap). That failed our check, as it did no better between like cases than predicting no change. On Si its +1/0 levels were on average 0.31 eV too low (28%), and its 0/−1 levels 0.13 eV too high (12%). On SiC those of a C adatom over a second-layer C, which may not be the measured centre, were 2.01 eV too high (62%). On the hollow site, which was tried afterwards, its +1/0 level was 0.43 eV too low (13%), and its 0/−1 level 0.92 eV too high (28%). Against 46 measured levels of main-group defects in bulk crystals, placed in the middle of such stacks' channels, HSE06 gave a value for 43, and was 0.13 eV off on average (7% of the gap). That missed our marks, but beat predicting no change between like cases. Against 24 measured levels of transition metals placed likewise, HSE06 was 0.18 eV off on average (13% of the gap). That passed our check. Against 9 measured levels in insulators, which are less surely assigned, HSE06 gave a value for 7, and was 0.54 eV off on average (8% of the insulator's calculated gap), mostly too low. That missed our marks, but beat predicting no change between like cases. Against 36 measured valence offsets at insulators, HSE06 was 0.73 eV off on average (36% of their size), mostly too low. That missed our marks, but beat predicting no change between like cases. HSE06's isotropic hyperfine couplings were a median of 22% from 9 measured ones. That missed our marks, but beat predicting no change between like cases."], "members": [{"member": "7.2 Å into the 4H-SiC from interface 1, the Si face, (0001), of 4H-SiC under SiO₂ (started beside C102)", "HSE06": 1.04, "HISS": 0.94, "r²SCAN": 0.95}, {"member": "4.6 Å into the 4H-SiC from interface 1, the Si face, (0001), of 4H-SiC under SiO₂ (started beside C125)", "note": "In a cell of twice the area, charge −1 didn't stay at the defect or gave no result, so it may be bound only by the small cell.", "HSE06": 0.44, "HISS": 0.3, "r²SCAN": 0.35}, {"member": "0.3 Å into the 4H-SiC from interface 1, the Si face, (0001), of 4H-SiC under SiO₂ (started beside C162)"}, {"member": "0.3 Å into the 4H-SiC from interface 1, the Si face, (0001), of 4H-SiC under SiO₂ (started beside O253)", "note": "In charge −2 the atoms ended in different forms in HSE06 and r²SCAN, so part of their difference is one of structure. In HSE06's charge −1 the defect's rebonding has left C160 short of a bond, about 4 Å away and 1.9 Å into the 4H-SiC from interface 1, the Si face, (0001), of 4H-SiC under SiO₂. In charge −1 an unpaired electron is centred there. A carrier on such an atom counts as staying at the defect, but the place given and the model of the images don't follow it there. "}, {"member": "0.7 Å into the amorphous SiO₂ from interface 1, the Si face, (0001), of 4H-SiC under SiO₂ (started beside O278)", "HSE06": -3.47, "HISS": -3.74, "r²SCAN": -3.58}, {"member": "3.1 Å into the amorphous SiO₂ from interface 1, the Si face, (0001), of 4H-SiC under SiO₂ (started beside O232)", "HISS": 1.85}, {"member": "5.0 Å into the amorphous SiO₂ from interface 2, the C face, (000-1), of 4H-SiC under SiO₂ (started beside O221)", "note": "Its own record counts from the other face of 4H-SiC, whose edge differs by -0.25 eV in HSE06. In HSE06 these atoms have left their sites in the clean stack, by up to 1.6 Å: in charge −2, O239. The energies and levels of such a charge include that rearrangement. In HSE06's charge −2 the added atom has displaced one of the stack's own, which leaves O221 as the interstitial. The place given is that one's, but the near atoms are centred on the added atom.", "HSE06": 1.38, "HISS": 1.29}]}, {"quantity": "the formation energy of charge +2, in eV, with atoms exchanged with their elements and the Fermi level at the valence edge of 4H-SiC", "methods_and_checks": ["Plane-wave PAW DFT, with waves that fade out about a cutoff of 510 eV and end at 561, the one k-point (¼, ¼, ¼) and 0.01 eV of Gaussian smearing. The meta-GGA r²SCAN and the screened hybrid HSE06 each relaxed all the atoms, at a fixed lattice. Each cell is a periodic stack of 200 to 350 atoms or so, and a charge's images are corrected for in a model of layered dielectrics. Each charge has the lowest form that a search found near that site with the charge kept at the defect. Where a level lies outside the stack's gap, one of its charges is only metastable, and may lie several eV over a form that gives its carrier to the bands. A layer's band edges are calculated apart, in the same functional on a k-mesh, and lined up by the potential at its inner atoms. They are the bulk material's, and lack a thin layer's confinement, though a monolayer's are those of the lone sheet. A crystal's have r²SCAN's shift from spin–orbit coupling, which nothing else has, and a glass's lie in the tails of its bands. Against 10 measured levels of dangling bonds at Si and SiC under SiO₂, HSE06 was 0.58 eV off on average (28% of the gap). That failed our check, as it did no better between like cases than predicting no change. On Si its +1/0 levels were on average 0.31 eV too low (28%), and its 0/−1 levels 0.13 eV too high (12%). On SiC those of a C adatom over a second-layer C, which may not be the measured centre, were 2.01 eV too high (62%). On the hollow site, which was tried afterwards, its +1/0 level was 0.43 eV too low (13%), and its 0/−1 level 0.92 eV too high (28%). Against 46 measured levels of main-group defects in bulk crystals, placed in the middle of such stacks' channels, HSE06 gave a value for 43, and was 0.13 eV off on average (7% of the gap). That missed our marks, but beat predicting no change between like cases. Against 24 measured levels of transition metals placed likewise, HSE06 was 0.18 eV off on average (13% of the gap). That passed our check. Against 9 measured levels in insulators, which are less surely assigned, HSE06 gave a value for 7, and was 0.54 eV off on average (8% of the insulator's calculated gap), mostly too low. That missed our marks, but beat predicting no change between like cases. Against 36 measured valence offsets at insulators, HSE06 was 0.73 eV off on average (36% of their size), mostly too low. That missed our marks, but beat predicting no change between like cases. HSE06's isotropic hyperfine couplings were a median of 22% from 9 measured ones. That missed our marks, but beat predicting no change between like cases."], "members": [{"member": "6.9 Å into the 4H-SiC from interface 1, the Si face, (0001), of 4H-SiC under SiO₂ (started beside C102)", "HSE06": 0.97, "HISS": 0.4, "r²SCAN": 1.54}, {"member": "0.8 Å into the amorphous SiO₂ from interface 1, the Si face, (0001), of 4H-SiC under SiO₂ (started beside O278)", "HSE06": -4.58, "HISS": -5.45, "r²SCAN": -3.91}], "agreement": {"margin": 0.05, "all methods": {"on_each_member's_sign": {"agree": 2, "disagree": 0}, "on_each_pair's_order": {"agree": 1, "disagree": 0}}, "HISS against HSE06": {"on_each_member's_sign": {"agree": 2, "disagree": 0}, "on_each_pair's_order": {"agree": 1, "disagree": 0}, "mean_difference": -0.72, "mean_absolute_difference_as_percent_of_the_mean_size": 25.9, "mean_absolute_difference_in_changes_between_members_as_percent_of_their_mean_size": 5.4}, "r²SCAN against HSE06": {"on_each_member's_sign": {"agree": 2, "disagree": 0}, "on_each_pair's_order": {"agree": 1, "disagree": 0}, "mean_difference": 0.62, "mean_absolute_difference_as_percent_of_the_mean_size": 22.3, "mean_absolute_difference_in_changes_between_members_as_percent_of_their_mean_size": 1.8}}}]}